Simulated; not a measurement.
{"formula": "YMgAl0.238In0.762", "space_group": "P-62m", "property": "random alloy", "of": {"alloy": "YMgAl1-xInx", "x": 0.762}, "method": {"name": "r²SCAN on a special quasirandom cell of 63 atoms, at 0 K and without the entropy of mixing", "program": "The DFT code, and icet 4.0 for the arrangement", "known_error": "We have no test on such alloys, and in our tests on eight alloys of two metals, the mixing energy missed the measured or fitted one by 17 meV per atom on average, and by 48 in Cu–Au."}, "notes": ["Neither end member was found to have moments, and the cell was calculated without spin.", "The distances are means over each shared site's 9 nearest atoms.", "Al is spread evenly over 2 kinds of site, though real atoms may prefer one.", "The formation energy is relative to hcp Y (ferromagnetic in r²SCAN, unlike the real metal; the moments lower that metal by about 40 meV per Y atom), hcp Mg, fcc Al and tetragonal In."], "structure": {"cell": {"a": 7.49, "c": 4.635}, "sites": [["Y", "3f", 0.4334, 0, 0], ["Mg", "3g", 0.7591, 0, 0.5], [{"Al": 0.238, "In": 0.762}, "1a", 0, 0, 0], [{"Al": 0.238, "In": 0.762}, "2d", "1/3", "2/3", 0.5]], "relaxed_in": "r²SCAN", "starting_structure": "one between the relaxed YMgAl and YMgIn, both begun in the structure of YMgAl, which is a calculated one from the Materials Project"}, "values": {"mixing_energy_meV_per_atom": 1.8, "interaction_parameter_eV_per_shared_site": 0.031, "formation_energy_eV_per_atom": -0.484, "density_g_per_cm3": 4.58, "volume_Å3_per_atom": 25.02, "volume_above_vegards_law_percent": 0.1, "mean_nearest_neighbour_distances_Å": {"Y–Al": 3.19, "Y–In": 3.22, "Mg–Al": 2.89, "Mg–In": 2.93}}, "ground_state": {"method": "r²SCAN", "program": "dft", "energy_above_hull_meV_per_atom": 2}, "notes_on_the_results": {"notes": ["The mixing energy takes the end members on the cell's own k-points, and would be 2.1 meV per atom with them on their usual meshes. In our tests on small cells of metals, the k-points left errors of up to 4 meV per atom in the mixing energy.", "The structure is the supercell's average, in YMgAl's symmetry, and the atoms lie up to 0.06 Å from its sites. A learned potential took the relaxation's first steps, and DFT finished it."]}, "run_times": {"this_property": ["r²SCAN single point, 5 runs (9 atoms): from 9 s (200 k-points, light settings) to 18 s (539 k-points) on 4 vCPUs (AMD EPYC), summing to 75 s.", "r²SCAN relaxation (9 atoms, 200 k-points, 4 steps): 17 s on 4 vCPUs (AMD EPYC).", "r²SCAN single point with band energies (9 atoms, 243 k-points, bands at 116 k-points): 10 s on 16 vCPUs (AMD EPYC).", "The learned potential PET-MAD, first guess at the structure, which DFT may not use (9 atoms): 15 s on 4 vCPUs (AMD EPYC).", "r²SCAN single point, 7 runs (9 atoms): from 11 s (200 k-points, light settings) to 53 s (448 k-points) on 4 vCPUs (AMD EPYC), summing to 2.9 min.", "r²SCAN single point (63 atoms, 64 k-points): 2.0 min on 16 vCPUs (AMD EPYC).", "r²SCAN relaxation (9 atoms, 200 k-points, 5 steps): 19 s on 4 vCPUs (AMD EPYC).", "r²SCAN relaxation (63 atoms, 36 k-points, 4 steps): 2.5 min on 16 vCPUs (AMD EPYC).", "r²SCAN single point with band energies, 2 runs (9 atoms, 243 k-points): 12 s (bands at 108 k-points) and 12 s (bands at 298 k-points) on 16 vCPUs (AMD EPYC).", "r²SCAN single point with band energies, 2 runs (9 atoms, 243 k-points): 15 s (bands at 14 k-points) and 16 s (bands at 17 k-points) on 4 vCPUs (AMD EPYC).", "The learned potential PET-MAD, relaxations of the shaken end members, with the choice of their supercell, 2 runs: 37 s (63 atoms) and 61 s (108 atoms) on 4 vCPUs (AMD EPYC).", "HSE06 single point with band energies, 2 runs (9 atoms, 96 k-points, bands at 5 k-points): 36 to 46 s each on 16 vCPUs (AMD EPYC).", "icet and the learned potential PET-MAD, search for a special quasirandom structure, and its relaxation to start DFT from (63 atoms): 35 s on 4 vCPUs (AMD EPYC).", "Together these used 2.2 vCPU-hours.", "Its runs, timed or not, include those on its pure end members."]}}